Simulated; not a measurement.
{"formula": "MnV4O12", "space_group": "P1", "property": "orbital make-up of the electronic states", "method": {"name": "r²SCAN+U (U = 1.7 eV on Mn and 1 eV on V), with Löwdin's projections of the states", "program": "our DFT code", "known_error": "In our tests on eleven compounds of Cr to Ni, VASP's U, which acts on other orbitals than our DFT code's, gave the d states 1 to 9 points more of the valence edge, in one made the lowest empty state another band's, and moved the d states' centre up by up to 0.4 eV and the anion's p down by up to 0.6 in the five where those were compared, while another choice of orbitals often changes a share by 10 to 60% of itself."}, "notes": ["Our DFT code projects the states on free atoms' orbitals, made orthogonal by Löwdin's method, and our own script averages over energy, so counts and shares are approximate.", "A shell's centre is the mean energy of the middle 80% of its filled states, over all its element's atoms, and its marks are the means around their 10% and 90% points. Its count includes its share of the bonds, so a formally empty shell has one too.", "What a shell has below the lowest energy that is counted, as in the 2s bands of N, O and F, is left out, so its count can be short.", "Energies are from the valence-band top, and states are counted down to −12 eV. A shell may have gaps between its marks, so its centre is a mean and needn't be a level. Weight in a distant band can pull a mark far out, and the centre too.", "The U lowers the filled states of the shell that it acts on and raises the empty ones, so these figures depend on its size.", "The shares of the highest filled and the lowest empty state are means over any states that are degenerate with them. Those within 0.3 eV can differ, since a flatter band nearby can outweigh that state.", "The rest of the states lies in shells that aren't named, such as most elements' outer s, or in no orbital, as between the atoms. Most metals' empty p shells aren't projected on, so their neighbours' counts and shares take in part of that weight.", "The remaining notes are on the crystal's structure and ground state.", "In our tests on oxides, the gap in r²SCAN with a U missed measured ones by 0.5 eV on average, and was about as often too wide as too narrow.", "r²SCAN+U can choose the wrong magnetic order, or give one to a crystal that really has none."], "values": {"filled_shells": {"Mn 3d": {"electrons_per_atom": 4.8, "centre_eV": -3.77, "lower_mark_eV": -5.8, "upper_mark_eV": -1.0}, "V 3d": {"electrons_per_atom": 2.8, "centre_eV": -3.44, "lower_mark_eV": -5.0, "upper_mark_eV": -1.4}, "O 2p": {"electrons_per_atom": 4.7, "centre_eV": -2.6, "lower_mark_eV": -4.9, "upper_mark_eV": -0.6}}, "shares_within_0.3_eV_of_the_valence_band_top_percent": {"O 2p": 91, "Mn 3d": 5, "V 3d": 3, "the rest": 1}, "shares_within_0.3_eV_of_the_conduction_band_bottom_percent": {"V 3d": 65, "O 2p": 18, "Mn 3d": 13, "the rest": 3}, "shares_of_the_highest_filled_state_percent": {"O 2p": 93, "V 3d": 4, "Mn 3d": 2, "the rest": 1}, "shares_of_the_lowest_empty_state_percent": {"V 3d": 70, "O 2p": 17, "Mn 3d": 10, "the rest": 2}}, "structure": {"cell": {"a": 4.842, "b": 5.239, "c": 7.332, "alpha": 83.16, "beta": 88.87, "gamma": 88.87}, "sites": [["Mn", "1a", -0.001, -0.0025, -0.0002], ["V", "1a", 0.0126, 0.5984, 0.7774], ["V", "1a", 0.4712, 0.1007, 0.2851], ["V", "1a", 0.5162, 0.1284, 0.7699], ["V", "1a", 0.9764, 0.5876, 0.3072], ["O", "1a", 0.1133, 0.668, 0.0685], ["O", "1a", 0.1977, 0.9552, 0.7758], ["O", "1a", 0.1917, 0.3388, 0.3641], ["O", "1a", 0.3208, 0.8429, 0.3743], ["O", "1a", 0.3211, 0.4533, 0.7516], ["O", "1a", 0.3329, 0.1415, 0.0663], ["O", "1a", 0.6151, 0.1279, 0.5606], ["O", "1a", 0.6902, 0.4506, 0.2637], ["O", "1a", 0.7176, 0.8518, 0.8786], ["O", "1a", 0.8133, 0.9684, 0.2267], ["O", "1a", 0.8273, 0.3141, 0.8771], ["O", "1a", 0.8903, 0.6463, 0.5668]], "relaxed_in": "r²SCAN+U (U = 1.7 eV on Mn and 1 eV on V)", "starting_structure": "a calculated one from the Materials Project"}, "ground_state": {"method": "r²SCAN+U", "program": "our DFT code", "energy_above_hull_meV_per_atom": 70, "magnetic_order": "antiferromagnetic"}, "run_times": {"this_property": ["Our DFT code, r²SCAN+U single point with density of states (34 atoms, 4×4×4 k-mesh, 8×8×8 k-mesh for the density of states, spin-polarised): 8.0 min on 16 vCPUs (Intel Xeon)."]}}